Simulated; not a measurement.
{"film": "amorphous In–Ga–Zn oxide (In:Ga:Zn = 3:2:1)", "defect": "one added F", "series": "Added F atoms in amorphous In–Ga–Zn oxide (In:Ga:Zn = 3:2:1), from site to site", "method": "Plane-wave PAW DFT in our DFT code, at the one k-point (¼, ¼, ¼) and at the film's own fixed lattice. r²SCAN found the structures, with the middle of a smooth cutoff at 330 eV in the searches and then at 540 eV. HSE06, DD-PBE0 and HISS are single points at those structures, at 510 eV. DD-PBE0 has 1/ε∞ = 0.267 of exact exchange, by the film's calculated ε∞, and HISS is a double range-separated hybrid. An even number of electrons was relaxed without spin, and then tested for a lower magnetic state in r²SCAN, but not in the hybrids. \"HSE06, relaxed\" is no single point, but has each structure converged again in HSE06. At each charge DFT relaxed starting structures about the site. Where a first round of those gave a form of the wanted sort, with an even number of electrons, a learned potential proposed more. The lowest form of that sort was taken, which needn't be the lowest in the cell. Where hops were searched, it then settled, step by step, into any lower minimum that it reaches with its charge kept, either over less than 0.2 eV or, if that minimum is no hop away, by a way no higher than its lowest hop. The film wasn't annealed about it. Only the ion F⁻ was searched, between the film's atoms or in the place of an O that it pushes out. The first starts lay within about 3.5 Å of the chosen O, and were followed wherever they relaxed to. A formation energy has the Fermi level at the same method's conduction edge, counts F from ½F₂ at rest, and has Kumagai and Oba's correction for a charge's images. The edges are from a 2×2×2 mesh through Γ. Electrons that spread over more than a quarter of the atoms are the band's, and give no value. Atoms' charges and spins, lengths and harmonic wavenumbers are r²SCAN's, the last with all but the defect's own atoms held. A free energy adds the ideal gases, those atoms' modes and an O₂'s spin states, less the chosen O's three modes for each O of the film that those atoms include or replace, and no other change in the film's vibrations or edges. To see whether the glass itself had relaxed, each of r²SCAN's forms was undone and relaxed, which can miss a gain. A form one hop away wasn't, and may include one. It's the end of a hop that was recorded, and others may end lower. In, Ga and Zn count as bonded to O, F or N within 2.65, 2.35 and 2.5 Å, and to Cl within 0.35 more. Two anions are bonded within 2.1 Å, or 2.3 with Cl. A metal's count of O leaves out an added O₂. Its bond to O is broken or made if it passes that length by 0.15 Å on both sides. Coordinates are in Å from the middle of the defect's anions, or from the O that has most of a lone hole, as are a form's distances to the chosen site and to other forms. The film's change leaves out any atom that is added or taken out, with its bonds.", "film's_making": "The film is modelled by 8 cubic, periodic and stoichiometric cells of 174 atoms, with no surface and no hydrogen of their own. A learned potential cooled each from a melt, at 10 K/ps from 1,900 to 700 K, at no pressure. r²SCAN relaxed the cells to zero pressure, though a cube keeps a shear stress of about 1 GPa, and aged them: it put a vacancy (neutral, and +2) or a proton at each O, or a hydride beside each metal atom, relaxed, undid that and relaxed again, and kept any form that was over 0.04 eV lower with no O–O or metal–metal bond. A wider search can still find lower ones. A sputtered or ALD film isn't made so, and its structure may differ.", "known_errors": "At 30 sites of ten such defects in three compositions, r²SCAN's search was repeated with up to twice the starts and other random shakes. Of their 55 forms, 51 kept their energy within 0.05 eV. The other four differed by 0.3 to 0.5 eV (20 to 35% of r²SCAN's mean gap), two each way, so a search can miss a lower form. In cells four times as large, relaxed again in r²SCAN at the lower cutoff and with no new search, 55 formation energies moved by 0.13 eV, and 39 levels by 0.12 (root mean squares; both about 9% of that gap). Those of charged added O, of two holes and of two trapped electrons moved by up to 0.5. At the same structures, 16 r²SCAN levels differed in VASP by 0.04 eV, and 47 formation energies by 0.08 (root mean squares; 3 and 6% of that gap).", "lab_check": "No energy or level of this defect in an amorphous film was compared with a measurement, so those and their trends with composition are unchecked. In crystals, the enthalpies of making ZnF₂ and GaF₃ from their metals' oxides and F₂, with O₂ given off, were compared with measured ones, at 298 K and with r²SCAN's harmonic modes. HSE06's were 2.5% off (0.05 eV for each F; a root mean square), within our bar of 0.2 eV, r²SCAN's and DD-PBE0's 3%, and HISS's 6%. HSE06's gap of amorphous InGaZnO₄ is 21% under measured ones, and DD-PBE0's and HISS's are 8 to 9% over.", "cell": {"atoms": "In36 Ga24 Zn12 O102", "side_Å": 13.07, "film's_density_g/cm³": 6.15}, "site": "cell 1, site 157, an O that was chosen at random, apart from its cell's others", "cell's_gap_eV": {"r²SCAN": 1.32, "HSE06": 2.41, "DD-PBE0": 3.26, "HISS": 3.31, "HSE06, relaxed": 2.5}, "calculated_static_permittivity_in_the_correction": 14.0, "charges": [{"charge": "−1", "starting_structures": "45", "it_is": "a fluoride ion", "its_anions": [{"atom": "F", "its_metals_(and_how_many_O_each_has)": "Ga at 2.04 Å (4 O), Zn at 2.22 Å (4 O), In at 2.26 Å (4 O)", "Bader_charge_e": -0.8}], "from_the_chosen_site_Å": 2.33, "film's_change": {"furthest_move": "O by 0.67 Å", "move_over_0.5_Å": "1 O and 1 In", "bonds_made": "1 In–O"}, "atoms_within_3.5_Å_xyz": "F 0.00 0.00 0.00; Ga -1.42 -1.47 -0.06; Zn -0.39 0.75 -2.05; In 2.04 -0.72 0.64; O -2.02 -0.31 -1.55; O 0.06 -2.57 -0.48; O 1.32 1.90 -1.74; O 2.25 1.19 1.43; O 2.45 -0.86 -1.38; O -1.81 -1.57 1.78; O 1.33 -1.23 2.44; Zn 0.86 -2.04 -2.18; O -0.64 3.16 0.77; Ga 0.26 3.25 -0.81; O -1.14 2.53 -1.96; O 0.11 -0.67 -3.36", "its_own_atoms'_wavenumbers_cm⁻¹": [346, 292, 197], "formation_energy_eV": {"r²SCAN": -3.15, "HSE06": -3.1, "DD-PBE0": -3.5, "HISS": -3.74, "HSE06, relaxed": -3.13}, "of_which_the_images'_correction_in_r²SCAN_eV": 0.09, "to_add_for_a_free_energy_eV": {"against": "1 bar of F₂", "100 °C": 0.32}}], "note_on_the_runs": "A run of rough relaxations has up to four, with the time of all and the steps of the longest.", "run_times": ["rough r²SCAN relaxations of a search, in our DFT code, 13 runs (174 to 175 atoms): 214 to 954 s each on 4 vCPUs (AMD EPYC, Intel Xeon).", "relaxations with a learned potential, and not DFT (175 atoms): 6 s on one shared H100.", "r²SCAN relaxation and single point, in our DFT code (175 atoms): 258 s on 8 vCPUs (AMD EPYC).", "single points in HSE06, DD-PBE0, HISS, with the search for lower states, in our DFT code (175 atoms): 46 s on one H100.", "HSE06 relaxation and single point, in our DFT code (175 atoms): 29 s on one H100.", "r²SCAN force constants by finite differences, in our DFT code, 2 runs (174 to 175 atoms): 223 to 288 s each on 8 vCPUs (AMD EPYC).", "the molecule F₂ in each method, with its modes, in our DFT code (2 atoms): 270 s on 8 vCPUs (AMD EPYC).", "rough r²SCAN relaxations of a search, in our DFT code (174 atoms): 8 s on one H200.", "r²SCAN relaxation and single point, in our DFT code (174 atoms): 12 s on one H200.", "single points in HSE06, DD-PBE0, HISS, with the search for lower states, in our DFT code (174 atoms): 38 s on one H200.", "HSE06 relaxation and single point, in our DFT code (174 atoms): 20 s on one H200.", "single points in r²SCAN, HSE06, DD-PBE0, HISS, with the search for lower states, in our DFT code (174 atoms): 121 s on one H200.", "single points in HSE06, with the search for lower states, in our DFT code (174 atoms): 51 s on one H200."]}